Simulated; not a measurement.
{"formula": "Mo2N", "space_group": "I4_1/amd", "property": "dilute substitutional solute", "of": {"solute": "Mn"}, "method": {"name": "r²SCAN supercell, relaxed in a fixed cell and corrected for its strain", "program": "dft", "known_error": "In pure non-magnetic metals, plain r²SCAN missed 22 measured heats of solution by 0.13 eV on average and up to 0.5, 32 changes of volume by 0.6 Å³ and up to 3.8, with transition metals' the worst, and 18 bindings with a vacancy by 0.07 eV and up to 0.2, and all three heats at saturation were 0.3 to 0.7 eV too high; no compound was checked."}, "notes": ["One atom of Mn took the place of one of Mo or N in a supercell of 72 atoms that repeats every 9.9 Å, and the atoms were relaxed in the fixed cell. Each of two unlike sites was calculated.", "No site between the atoms was calculated. Each relaxation kept its starting symmetry, so a lower form with less would have been missed. Zero-point motion and the entropy of vibrations are left out.", "The remaining notes are on the crystal's structure and ground state.", "A real form can lie above another if it is made at high pressure or temperature. DFT can also misrank two forms, as r²SCAN puts rutile above anatase, and hcp Co above bcc."], "caution": "The crystal's structure or ground state is in some doubt; see the notes after the results.", "structure": {"origin_choice": 2, "cell": {"a": 4.256, "c": 7.922}, "sites": [["Mo", "8e", 0, 0.25, 0.1386], ["N", "4a", 0, 0.75, 0.125]], "relaxed_in": "r²SCAN", "starting_structure": "a measured one from the Crystallography Open Database"}, "values": {"replaces": "Mo", "heat_of_solution_from_its_element_eV": -0.22, "chemical_potential_of_the_replaced_atom_for_that_heat_from_its_element_eV": 0.0, "heat_of_solution_at_saturation_eV": 0.18, "change_of_volume_Å3_per_solute_atom": -0.8, "solute_moment_μB": 3.3}, "ground_state": {"method": "r²SCAN", "program": "dft", "energy_above_hull_meV_per_atom": 44, "magnetic_order": "none"}, "notes_on_the_results": {"notes": ["Its heat of solution on Mo is −0.22 eV, counted from antiferromagnetic δ-Mn (space group Im-3m, lower in r²SCAN than its usual form), so dissolving it gives off heat. That is for the growth of the host that favours the solute most, with a chemical potential, counted from the element at 0 K, of 0.00 eV for Mo, in equilibrium with solid Mo₅N₆ (structure by analogy). It would be 4.43 eV on N, in the growth that favours each. At saturation the heat on Mo is 0.18 eV, with chemical potentials, counted from the elements at 0 K, of −0.40 eV for Mn and 0.00 eV for Mo, in equilibrium with elemental Mo and solid MnMoN₂ from our own calculations. The higher that is, the less dissolves. The host lies 44 meV per atom above its competing phases, which set the chemical potentials. Its own atoms' are on average that much higher, and one element's may be several times that, which would shift the heats.", "Relaxing moves the nearest atoms: 3 N by 0.07 Å inwards on average. By the cell's stress and the host's bulk modulus, each atom of Mn would shrink the crystal by 0.8 Å³, or 7% of a mean atom's volume. The Mn has a moment of 3.31 μB. A real solute's may fluctuate or be screened, which this calculation can't show, and its size and heat depend on it.", "The whole cell has a net moment of 3.8 μB.", "The remaining notes are on the crystal's structure and ground state.", "Another structure of this formula, one built by analogy with a form of Tc₂N, in space group P6_3/mmc, lies 25 meV per atom below the crystal."]}, "run_times": {"this_property": ["Choice of a supercell: 2 s on 16 vCPUs (Intel Xeon).", "r²SCAN single point, 8 runs: from 18 s (6 atoms, 2,160 k-points) to 6.1 min (72 atoms, 180 k-points) on 16 vCPUs (AMD EPYC), summing to 22 min.", "r²SCAN single point (72 atoms, 180 k-points, spin-polarised): 6.7 min on 32 vCPUs (AMD EPYC).", "r²SCAN relaxation in a fixed cell, 5 runs (72 atoms, 3×3×3 k-mesh): from 2.5 min (6 steps) to 5.2 min (spin-polarised, 8 steps) on 16 vCPUs (AMD EPYC), summing to 18 min.", "Together these used 14 vCPU-hours.", "Its runs, timed or not, include those on the perfect crystal, but not any shared ones behind its elements' energies and its competing phases."]}}